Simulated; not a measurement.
{"property": "hyperfine couplings of a paramagnetic defect, as ESR and ENDOR would see them", "host": "orthorhombic Si₂N₂O", "formula": "Si2N2O", "defect": "Zn on a site of Si", "symbol": "Zn_Si", "charge": -1, "spin_S": "1/2", "method": "Every coupling is calculated by DFT, and not measured, in the plane-wave PAW program VASP 6.6.1 (a patched build), with the tensors as in Szász, Hornos, Marsman and Gali (Phys. Rev. B 88, 075202). Each is under its method's name: the screened hybrid HSE06; DD-PBE0, an unscreened hybrid with a share of 1/ε∞ = 0.311 of exact exchange (with ε∞ from r²SCAN in our DFT code); the meta-GGA r²SCAN; or the GGA PBEsol. With less exact exchange a trapped carrier tends to spread further. The cell has 160 sites, on r²SCAN's lattice from our DFT code, with the Γ point alone, a cutoff of 400 eV and the PAW files N, O, Si_GW and Zn_GW. The starting structure and the spin came from an earlier search over sites, shapes and spins, in r²SCAN and HSE06 in our DFT code. HSE06 relaxed it at that spin, aiming at forces under 0.05 eV/Å. Each method was then made self-consistent at that one structure and spin, from HSE06's orbitals. The contact term includes VASP's perturbative term for the core's polarisation at N and O, which VASP finds with a GGA's potential in every method. It leaves out the frozen core's polarisation at Si and Zn. The calculation is scalar-relativistic, with no spin–orbit coupling, and so has no g shift and no orbital term. It has no vibrations either. Nuclear spins, moments and abundances are from EasySpin's table, after Stone (IAEA INDC(NDS)-0658 and 0650). For Zn the quadrupole moment is from Stone's later table (INDC(NDS)-0833).", "lab_check": "For nuclei other than transition-metal guests' own, the method passed its check against 73 measured couplings of 45 centres: HSE06's median error in a coupling's size was 7%, with 65 within 30%. DD-PBE0's was 7%, r²SCAN's 10% and PBEsol's 19%. HSE06's median error in 16 measured quadrupole couplings' sizes was 8%, and 58 of 71 centres had the point group of their source's model. Signs weren't checked, and many of the measured values were read from abstracts or from others' tables. Another 8 measured centres have no finished calculation.", "known_error": "In tests in HSE06 on a few centres, the largest coupling of the atom with the most spin changed by up to 7% in a cell twice as large (5 centres, in SiC, AlN, Si₃N₄ and HfO₂), by up to 3% with a higher cutoff and finer grids (9 centres), and by under 1% when relaxed further (10). In the first two of those tests, weaker couplings changed by up to 11% and 6%. All of those were at the Γ point. For five more centres in smaller cells of InGaZnO₄, In₂O₃ and ZnO, three of them at a mean-value point, the higher cutoff and finer grids changed none by over 4%. In narrower gaps the spin reaches further, and the errors are larger: for Se⁺ in Si, in PBEsol, 512 sites on a mesh changed the nearest Si's coupling by about 20%, and a weaker one by over a factor of two. Each PAW file was tested on a few small radicals or free ions, against all-electron X2C in PySCF in the same functional, with the coupling's operator by our own code. Each isotope below has VASP's error in a for the worst test with s-like spin, and for the worst with pure p or d spin, whose a comes from polarisation alone, where there was such a test. Those errors are percentages of the all-electron HSE06 value, and a positive one lies on the side away from zero. With p or d spin, much of r²SCAN's and PBEsol's difference from HSE06 in a is this error in the core's treatment, so b and the atoms' spins compare the functionals more fairly. The field gradients weren't tested in that way. Quadrupole couplings of B, Zn, Ga, Ge and In may be somewhat off. Searching 47 defects again, with three times the random moves, found a state that was over 0.1 eV lower at 5 of their 154 stable charges (3%), all in oxides.", "definitions": "Couplings are for H = S·A·I, with the state's whole spin S, and include the sign of the isotope's magnetic moment. The isotropic part a is the contact term. The axial part b is half of the dipolar principal value of largest size, so an axial tensor has a + 2b along its axis and a − b across it. At g = 2, 28.0 MHz splits a line by 1 mT. Vzz is the electric field gradient's principal value of largest size, and η is |Vxx − Vyy|/|Vzz|. In the methods other than HSE06, b and Vzz are from the principal values whose axes lie nearest to HSE06's. An atom's spin is the net spin, in electrons, of all the space that is nearer to it than to any other atom, so a vacancy's is shared among its neighbours. The parts by angular momentum are those within its PAW sphere, which misses much of a diffuse orbital and can take in some of a neighbour's. Places are in Å from the defect's middle. They and the axes are in the Cartesian frame of the primitive cell below. A small v is a vacancy.", "structure_in_HSE06": {"in_words": "One Zn lies on a 4-fold site of Si, with 1 O at 1.85 Å and 3 N at 1.91 to 2.03 Å.", "atoms_as_element_x_y_z_spin": ["Zn 0.00 0.00 0.00 0.02", "O 1.71 0.42 0.57 0.00", "N -0.46 -0.28 -1.83 0.00", "N -1.27 1.17 0.87 0.06", "N -0.53 -1.76 0.85 0.79"]}, "spin_on_all_atoms_by_element": {"HSE06": {"N": 0.93, "O": 0.05, "Si": 0.01, "Zn": 0.02}, "DD-PBE0": {"N": 0.93, "O": 0.04, "Si": 0.01, "Zn": 0.01}, "r²SCAN": {"N": 0.9, "O": 0.06, "Si": 0.01, "Zn": 0.04}, "PBEsol": {"N": 0.84, "O": 0.09, "Si": 0.02, "Zn": 0.05}}, "isotopes": {"⁶⁷Zn": {"I": "5/2", "γ/2π_MHz/T": 2.669, "Q_barn": 0.122, "natural_abundance_percent": 4.1, "tests_on_radicals": {"with s-like spin": {"all_electron_a_in_HSE06_MHz": 577, "VASP's_error_percent": {"HSE06": -2, "r²SCAN": -1, "PBEsol": 0}}, "VASP's_error_in_b_in_HSE06_percent": 3}}, "¹⁴N": {"I": "1", "γ/2π_MHz/T": 3.078, "Q_barn": 0.02044, "natural_abundance_percent": 99.632, "tests_on_radicals": {"with s-like spin": {"all_electron_a_in_HSE06_MHz": 127, "VASP's_error_percent": {"HSE06": 2, "r²SCAN": 13, "PBEsol": 5}}, "with pure p spin": {"all_electron_a_in_HSE06_MHz": 26.2, "VASP's_error_percent": {"HSE06": 6, "r²SCAN": 67, "PBEsol": 22}}, "VASP's_error_in_b_in_HSE06_percent": 3}}, "²⁹Si": {"I": "1/2", "γ/2π_MHz/T": -8.465, "natural_abundance_percent": 4.6832, "tests_on_radicals": {"with s-like spin": {"all_electron_a_in_HSE06_MHz": -416, "VASP's_error_percent": {"HSE06": 1, "r²SCAN": -5, "PBEsol": 2}}, "with pure p spin": {"all_electron_a_in_HSE06_MHz": -145, "VASP's_error_percent": {"HSE06": 3, "r²SCAN": -15, "PBEsol": 8}}, "VASP's_error_in_b_in_HSE06_percent": -1}}, "¹⁷O": {"I": "5/2", "γ/2π_MHz/T": -5.774, "Q_barn": -0.0256, "natural_abundance_percent": 0.038, "tests_on_radicals": {"with s-like spin": {"all_electron_a_in_HSE06_MHz": -275, "VASP's_error_percent": {"HSE06": 3, "r²SCAN": 15, "PBEsol": 6}}, "with pure p spin": {"all_electron_a_in_HSE06_MHz": -58.8, "VASP's_error_percent": {"HSE06": 5, "r²SCAN": 69, "PBEsol": 19}}, "VASP's_error_in_b_in_HSE06_percent": 2}}}, "about_the_shells": "No symmetry was imposed on the runs. The approximate point group has those of the crystal's operations that keep the nearby atoms within 0.07 Å (0.2 Å in a flexible network, if its bonds match), and the main spins and their couplings within 15%, in HSE06 or on a mesh if one was run. Spins and tensors are averaged over it, since the supercell and its k-point often have less symmetry than the defect. Where they split like nuclei by more than that, the group found is too low. A shell is the nuclei of one element that lie about as far from the defect's middle and whose principal values match within about 5% of the largest, by symmetry or by chance. Its values are their mean, and its place, neighbours and axis are those of one of them. Only the defect's own atoms, those with the most spin and the most strongly coupled are given, and none that lies nearly as close to the defect's image in the next cell. The values are for one frozen structure, whose spin can be gathered on fewer atoms than ESR finds. A real centre that hops or tunnels between like distortions shows their average, and one on another of the host's sites may differ.", "approximate_point_group": "C1", "shells": [{"nucleus": "⁶⁷Zn", "count": 1, "role": "the defect's own", "place_Å": "0.00 0.00 0.00", "from_the_nearest_atom_with_the_most_spin_Å": 2.03, "neighbours": "1 O at 1.85 Å and 3 N at 1.91 to 2.03 Å", "spin_on_each_atom": {"HSE06": 0.018, "DD-PBE0": 0.013, "r²SCAN": 0.036, "PBEsol": 0.048}, "spin_in_its_sphere_in_HSE06": {"s": -0.004, "p": -0.004, "d": 0.026}, "isotropic_a_MHz": {"HSE06": -15.3, "DD-PBE0": -14.8, "r²SCAN": -17.3, "PBEsol": -13.5}, "axial_b_MHz": {"HSE06": -3.06, "DD-PBE0": -2.55, "r²SCAN": -5.14, "PBEsol": -6.12}, "principal_values_in_HSE06_MHz": [-21.4, -13.3, -11.1], "axis_of_b_in_HSE06": "0.41 0.07 0.91", "quadrupole_coupling_eQVzz/h_MHz": {"HSE06": 24.8, "DD-PBE0": 25.0, "r²SCAN": 25.0, "PBEsol": 19.0}, "η_in_HSE06": 0.7}, {"nucleus": "¹⁴N", "count": 1, "role": "the one with the most spin in HSE06", "place_Å": "-0.53 -1.76 0.85", "neighbours": "2 Si at 1.73 Å and 1 Zn at 2.03 Å", "spin_on_each_atom": {"HSE06": 0.788, "DD-PBE0": 0.82, "r²SCAN": 0.709, "PBEsol": 0.533}, "spin_in_its_sphere_in_HSE06": {"s": 0.019, "p": 0.505}, "isotropic_a_MHz": {"HSE06": 25.3, "DD-PBE0": 26.8, "r²SCAN": 45.2, "PBEsol": 13.1}, "core's_part_of_a_in_HSE06_MHz": -36.6, "axial_b_MHz": {"HSE06": 37.0, "DD-PBE0": 38.3, "r²SCAN": 34.2, "PBEsol": 24.7}, "principal_values_in_HSE06_MHz": [99.4, -12.0, -11.4], "axis_of_b_in_HSE06": "0.78 -0.61 -0.15", "quadrupole_coupling_eQVzz/h_MHz": {"HSE06": 4.92, "DD-PBE0": 5.15, "r²SCAN": 4.37, "PBEsol": 2.66}, "η_in_HSE06": 0.47}, {"nucleus": "²⁹Si", "count": 1, "place_Å": "-1.46 -2.95 0.01", "from_the_nearest_atom_with_the_most_spin_Å": 1.73, "neighbours": "1 O at 1.62 Å and 3 N at 1.71 to 1.73 Å", "spin_on_each_atom": {"HSE06": -0.001, "DD-PBE0": 0.0, "r²SCAN": -0.005, "PBEsol": 0.001}, "spin_in_its_sphere_in_HSE06": {"s": -0.003, "p": -0.008, "d": 0.004}, "isotropic_a_MHz": {"HSE06": 29.8, "DD-PBE0": 31.0, "r²SCAN": 30.2, "PBEsol": 20.7}, "axial_b_MHz": {"HSE06": -0.45, "DD-PBE0": -0.46, "r²SCAN": -0.36, "PBEsol": -0.17}, "principal_values_in_HSE06_MHz": [30.5, 29.9, 28.9], "axis_of_b_in_HSE06": "0.98 0.16 0.11"}, {"nucleus": "²⁹Si", "count": 1, "place_Å": "-0.14 -1.80 2.54", "from_the_nearest_atom_with_the_most_spin_Å": 1.73, "neighbours": "1 O at 1.62 Å and 3 N at 1.71 to 1.73 Å", "spin_on_each_atom": {"HSE06": 0.005, "DD-PBE0": 0.005, "r²SCAN": 0.002, "PBEsol": 0.005}, "spin_in_its_sphere_in_HSE06": {"s": -0.003, "p": -0.007, "d": 0.007}, "isotropic_a_MHz": {"HSE06": 27.7, "DD-PBE0": 29.4, "r²SCAN": 26.3, "PBEsol": 19.2}, "axial_b_MHz": {"HSE06": 0.32, "DD-PBE0": 0.3, "r²SCAN": 0.29, "PBEsol": 0.36}, "principal_values_in_HSE06_MHz": [28.4, 27.7, 27.2], "axis_of_b_in_HSE06": "0.65 0.58 -0.50"}, {"nucleus": "¹⁴N", "count": 1, "place_Å": "-1.27 1.17 0.87", "from_the_nearest_atom_with_the_most_spin_Å": 3.02, "neighbours": "2 Si at 1.65 to 1.67 Å and 1 Zn at 1.93 Å", "spin_on_each_atom": {"HSE06": 0.055, "DD-PBE0": 0.044, "r²SCAN": 0.08, "PBEsol": 0.093}, "spin_in_its_sphere_in_HSE06": {"s": 0.005, "p": 0.039}, "isotropic_a_MHz": {"HSE06": 12.1, "DD-PBE0": 11.0, "r²SCAN": 16.6, "PBEsol": 15.8}, "core's_part_of_a_in_HSE06_MHz": -2.63, "axial_b_MHz": {"HSE06": 2.89, "DD-PBE0": 2.38, "r²SCAN": 4.08, "PBEsol": 4.54}, "principal_values_in_HSE06_MHz": [17.9, 9.27, 9.18], "axis_of_b_in_HSE06": "-0.12 0.91 0.40", "quadrupole_coupling_eQVzz/h_MHz": {"HSE06": -1.73, "DD-PBE0": -1.69, "r²SCAN": -1.75, "PBEsol": -1.9}, "η_in_HSE06": 0.25}, {"nucleus": "¹⁷O", "count": 1, "place_Å": "-3.00 -2.57 0.30", "from_the_nearest_atom_with_the_most_spin_Å": 2.66, "neighbours": "2 Si at 1.62 to 1.63 Å", "spin_on_each_atom": {"HSE06": 0.018, "DD-PBE0": 0.017, "r²SCAN": 0.018, "PBEsol": 0.022}, "spin_in_its_sphere_in_HSE06": {"s": 0.001, "p": 0.015}, "isotropic_a_MHz": {"HSE06": -10.1, "DD-PBE0": -11.1, "r²SCAN": -8.91, "PBEsol": -7.18}, "core's_part_of_a_in_HSE06_MHz": 2.42, "axial_b_MHz": {"HSE06": -3.39, "DD-PBE0": -3.28, "r²SCAN": -3.51, "PBEsol": -3.88}, "principal_values_in_HSE06_MHz": [-16.9, -6.81, -6.7], "axis_of_b_in_HSE06": "0.58 0.72 0.39", "quadrupole_coupling_eQVzz/h_MHz": {"HSE06": -5.23, "DD-PBE0": -5.3, "r²SCAN": -4.9, "PBEsol": -4.75}, "η_in_HSE06": 0.17}, {"nucleus": "¹⁷O", "count": 1, "place_Å": "1.44 -2.11 2.68", "from_the_nearest_atom_with_the_most_spin_Å": 2.71, "neighbours": "2 Si at 1.62 to 1.63 Å", "spin_on_each_atom": {"HSE06": 0.022, "DD-PBE0": 0.021, "r²SCAN": 0.024, "PBEsol": 0.022}, "spin_in_its_sphere_in_HSE06": {"s": 0.001, "p": 0.02}, "isotropic_a_MHz": {"HSE06": -4.47, "DD-PBE0": -5.05, "r²SCAN": -4.97, "PBEsol": -1.98}, "core's_part_of_a_in_HSE06_MHz": 3.32, "axial_b_MHz": {"HSE06": -4.34, "DD-PBE0": -4.2, "r²SCAN": -4.58, "PBEsol": -3.86}, "principal_values_in_HSE06_MHz": [-13.2, -0.19, -0.07], "axis_of_b_in_HSE06": "0.44 0.02 0.90", "quadrupole_coupling_eQVzz/h_MHz": {"HSE06": -5.41, "DD-PBE0": -5.45, "r²SCAN": -5.14, "PBEsol": -5.05}, "η_in_HSE06": 0.19}, {"nucleus": "¹⁴N", "count": 1, "place_Å": "-1.05 -4.43 0.80", "from_the_nearest_atom_with_the_most_spin_Å": 2.72, "neighbours": "3 Si at 1.72 to 1.73 Å", "spin_on_each_atom": {"HSE06": 0.047, "DD-PBE0": 0.04, "r²SCAN": 0.063, "PBEsol": 0.054}, "spin_in_its_sphere_in_HSE06": {"s": 0.002, "p": 0.034}, "isotropic_a_MHz": {"HSE06": 2.48, "DD-PBE0": 2.57, "r²SCAN": 4.21, "PBEsol": 0.78}, "core's_part_of_a_in_HSE06_MHz": -2.64, "axial_b_MHz": {"HSE06": 2.77, "DD-PBE0": 2.43, "r²SCAN": 3.6, "PBEsol": 2.81}, "principal_values_in_HSE06_MHz": [8.01, -0.37, -0.21], "axis_of_b_in_HSE06": "0.71 0.69 0.14", "quadrupole_coupling_eQVzz/h_MHz": {"HSE06": -1.89, "DD-PBE0": -1.96, "r²SCAN": -1.67, "PBEsol": -1.73}, "η_in_HSE06": 0.14}], "agreement_between_methods": {"about": "Each is against HSE06. The overlap is 1 − Σ|s − s′|/Σ(|s| + |s′|) over all atoms, and is 1 where their spins are the same. The counts and the mean are over the shells above that have a principal value of 5 MHz or more in HSE06, and the mean is of the changes' sizes, in the principal value whose axis lies nearest to that of HSE06's largest.", "DD-PBE0": {"overlap_of_the_atoms'_spins": 0.97, "shells_with_the_same_sign_of_a": "8 of 8", "same_strongest_shell": true, "mean_change_in_the_largest_principal_value_percent": 6}, "r²SCAN": {"overlap_of_the_atoms'_spins": 0.91, "shells_with_the_same_sign_of_a": "8 of 8", "same_strongest_shell": true, "mean_change_in_the_largest_principal_value_percent": 18}, "PBEsol": {"overlap_of_the_atoms'_spins": 0.75, "shells_with_the_same_sign_of_a": "8 of 8", "same_strongest_shell": true, "mean_change_in_the_largest_principal_value_percent": 27}}, "host_crystal": {"space_group": "Cmc2_1", "primitive_cell_Å": ["0.0000 0.0000 4.8559", "4.4423 2.7505 0.0000", "-4.4423 2.7505 0.0000"], "supercell_matrix": [[-2, 2, 1], [-2, -2, -1], [0, -2, 1]], "nearest_image_Å": 13.5}, "run_times": ["a rough start in PBEsol or PBEsol+U, an HSE06 relaxation, and the couplings in HSE06 and then in the three other methods, in VASP (160 atoms): 6,955 s on 16 vCPUs (AMD EPYC)."]}